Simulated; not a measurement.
{"formula": "AgGaI3Br", "space_group": "P1", "property": "band gap", "method": {"name": "HSE06, without phonons or spin–orbit coupling, but for the values that name the coupling", "program": "dft", "known_error": "In our tests on 80 compounds of Cu or Ag, HSE06 missed the measured gap by 0.35 eV on average, and was usually too narrow."}, "notes": ["The change that spin–orbit coupling makes to the gap is from HSE06 made self-consistent with it.", "Coordinates of k are in the reciprocal axes of the conventional cell."], "values": {"band_gap_eV": 3.47, "gap_type": "indirect, but nearly direct", "valence_top_at": "zone-boundary point k = (0.5, 0.5, 0.5)", "conduction_bottom_at": "Γ", "least_direct_gap_eV": 3.49, "least_direct_gap_at": "Γ", "band_gap_with_spin_orbit_eV": 3.19, "gap_type_with_spin_orbit": "direct, or nearly so", "least_direct_gap_with_spin_orbit_eV": 3.19}, "structure": {"cell": {"a": 6.193, "b": 6.215, "c": 7.184, "alpha": 64.14, "beta": 64.51, "gamma": 88.51}, "sites": [["Ag", "1a", 0, 0, 0], ["Ga", "1a", 0.7571, 0.2561, 0.5003], ["I", "1a", 0.1452, 0.1595, 0.2463], ["I", "1a", 0.4216, 0.8725, 0.7406], ["I", "1a", 0.6103, 0.6028, 0.2541], ["Br", "1a", 0.8457, 0.3733, 0.7358]], "relaxed_in": "r²SCAN+rVV10", "starting_structure": "a calculated one from the Open Quantum Materials Database"}, "ground_state": {"method": "r²SCAN+rVV10", "program": "dft", "energy_above_hull_meV_per_atom": 2, "band_gap_eV": 2.77, "band_gap_with_spin_orbit_eV": 2.55, "magnetic_order": "none"}, "run_times": {"this_property": ["HSE06 single point with band energies, 2 runs (6 atoms): 15 s (3×3×3 k-mesh, bands at 2 k-points) and 49 s (48 k-points, bands at 5 k-points) on 16 vCPUs.", "HSE06+SOC single point with band energies (6 atoms, 3×3×3 k-mesh, bands at 2 k-points): 86 s on 16 vCPUs (AMD EPYC).", "Together these used 40 vCPU-minutes."]}}